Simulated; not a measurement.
{"material": "Cr(110) on LiCl(001) (rock salt structure)", "family": "metal films on oxides and halides", "design": {"metal": "Cr(110)", "substrate": "LiCl(001)"}, "interface": "Cr(110) on LiCl(001) (rock salt structure)", "metal_structure": "bcc", "model": "A clean film on a clean face, at 0 K. It is strained to a common cell with at least six of its atoms to a layer, and never to a smaller one or a multiple of that, even where the two lattices match, so it usually meets the face at many different sites. The work of adhesion is the work to part them, or twice the metal's surface energy if that is less. The contact angle follows from it by the Young–Dupré equation.", "method": "r²SCAN+rVV10 with PAW at 450 eV, in our DFT code. The learned potential PET-MAD searched for the face's reconstruction and the film's placing, and DFT relaxed the lowest that it found, with the ceramic's lower half held and the film's outer layers rigid. There is no dipole correction. Each material's crystal and surface energy, and an insulator's band edges, were calculated once beforehand, and aren't among this design's timed runs.", "check_against_measurements": {"summary": "The work of adhesion was compared with published wetting, mostly read at second hand (Harding 1970, Ogino 1973, Li 1992, Gladkikh 2015, and others). Nearly all is of liquid drops, whose works were divided by 0.78, the median ratio of the liquids' measured tensions to the calculated surface energies. On 46 pairs, changes were 0.73 J/m² off, against 0.84 for predicting none, but changes of substrate alone were no better than predicting none, and Fe, Co and Ni on silica came out about 1 J/m² too low. So the least change is supported only for a change of metal. A single contact angle, fitted to all pairs, does better, at 0.60. Pairs that reacted in the laboratory were left out, though some are allowed here, such as Ti on MgO. The angle was not scored, and the height and the barrier are unchecked. Three pairs that were found later, on Y₂O₃ and BaTiO₃, were missed by 0.4 to 0.6 J/m², and leave those figures nearly as they are. Only 16 of the listed crystals were compared, so the rest are unchecked, as are films of Sb, Bi and compounds.", "properties": {"work of adhesion": {"bar": "missed, with an error in a change of 0.73 J/m² where at most 0.45 was allowed, and 73% of signs right where 80% were needed", "least_change_taken_as_resolved": "0.8 J/m²"}}, "failed": {"a work of adhesion's change between two substrates": "an error in a change of 0.68 J/m², against a bar of 0.45 and 0.60 for predicting no change"}}, "known_limit": "The work to part is the strained film's, while the metal's surface energy is the unstrained one. The contact angle, the cap on the work of adhesion and any interface energy therefore mix the two, and may be biased where the strain changes the film's area by over 5%, as it does in this cell. The size of that bias wasn't calculated.", "warnings": ["This method makes chromium far too magnetic, with 2.4 to 2.8 μB inside test films and a lattice constant of 2.945 Å in our DFT code, and 2.7 μB and 2.950 Å for the crystal in VASP, against a measured 0.62 μB and 2.884 Å (as quoted by Harris-Lee et al. 2021, arXiv:2103.02532). Held nonmagnetic, in cells of other strains, its surface energy was a quarter higher, and its work to part about 0.1 J/m² higher on three oxides and 1.0 higher on one nitride. So its values needn't be real chromium's.", "The pair was screened for reactions by a potential with no spin, which can miss this metal's."], "work_of_adhesion_J_per_m2": 0.52, "work_to_part_J_per_m2": 0.52, "work_to_part_before_sides_relax_J_per_m2": 0.65, "work_to_part_by_PET_MAD_J_per_m2": 0.38, "contact_angle_degrees": 147, "metal_surface_energy_J_per_m2": 3.13, "ceramic_surface_energy_mean_of_both_faces_J_per_m2": 0.29, "first_layer_above_highest_ceramic_atom_angstrom": 2.4, "first_layer_to_nearest_ceramic_atom": {"Cr–Cl": {"least_angstrom": 2.65, "mean_angstrom": 2.99}, "Cr–Li": {"least_angstrom": 2.85, "mean_angstrom": 3.03}}, "in_the_top_angstrom_of_a_cell_of_the_bare_face": "1 Cl and 1 Li", "area_angstrom2": 77.4, "film_principal_strains": [0.0562, -0.0042], "angle_as_laid_between_film_shortest_in_plane_bond_and_face_shortest_repeat_degrees": 26.6, "k_mesh": [5, 2, 1], "electron_barrier_with_HSE06_edges_eV": 2.91, "ceramic_HSE06_gap_on_its_mesh_eV": 7.91, "barrier_range_over_the_middle_atoms_eV": 0.2, "barrier_definition": "The bulk's HSE06 conduction edge, lined up on the electrostatic potential at the slab's middle atoms, less the slab's r²SCAN+rVV10 Fermi level. The range is the span of those atoms' line-ups. That span is between single sites of a thin, relaxed slab, and isn't the mean's error. In 173 test designs the innermost atoms alone moved the mean by at most about 0.25 eV.", "bulk_HSE06_and_r2SCAN_edges_seconds_on_16_CPUs": 10, "crystals": ["LiCl is indexed in Fm-3m, with a = 5.080 Å, as DFT relaxed it. It started from the Crystallography Open Database's entry 1010326, which PET-MAD relaxed first."], "structure_relaxed_by_PET_MAD": {"cell_angstrom": [[3.592, 3.592, 0.0], [-10.776, 10.776, 0.0], [0.0, 0.0, 27.357]], "elements": ["Cl", "Cl", "Cl", "Cl", "Cl", "Cl", "Li", "Li", "Li", "Li", "Li", "Li", "Cl", "Cl", "Cl", "Cl", "Cl", "Cl", "Li", "Li", "Li", "Li", "Li", "Li", "Cl", "Cl", "Cl", "Cl", "Cl", "Cl", "Li", "Li", "Li", "Li", "Li", "Li", "Cl", "Cl", "Cl", "Cl", "Cl", "Cl", "Li", "Li", "Li", "Li", "Li", "Li", "Cr", "Cr", "Cr", "Cr", "Cr", "Cr", "Cr", "Cr", "Cr", "Cr", "Cr", "Cr", "Cr", "Cr", "Cr", "Cr", "Cr", "Cr", "Cr", "Cr", "Cr", "Cr", "Cr", "Cr", "Cr", "Cr", "Cr", "Cr", "Cr", "Cr", "Cr", "Cr", "Cr", "Cr", "Cr", "Cr", "Cr", "Cr", "Cr", "Cr", "Cr", "Cr", "Cr", "Cr", "Cr", "Cr", "Cr", "Cr"], "positions_angstrom": [[-5.389, 8.977, 5.5], [-5.389, 12.569, 5.5], [-1.797, 5.385, 5.5], [-1.797, 8.977, 5.5], [-8.981, 12.569, 5.5], [1.795, 5.385, 5.5], [-3.594, 10.773, 5.667], [-7.186, 10.773, 5.667], [-0.002, 7.181, 5.667], [-3.594, 7.181, 5.667], [-7.186, 14.365, 5.667], [-0.002, 3.589, 5.667], [-7.184, 7.184, 8.105], [-7.184, 10.776, 8.105], [-3.592, 3.592, 8.105], [-3.592, 7.184, 8.105], [0.0, 0.0, 8.105], [-0.0, 3.592, 8.105], [-5.388, 8.98, 8.105], [-8.98, 8.98, 8.105], [-1.796, 5.388, 8.105], [-5.388, 5.388, 8.105], [1.796, 1.796, 8.105], [-1.796, 1.796, 8.105], [-5.396, 8.976, 10.795], [-8.958, 8.95, 10.76], [-1.774, 5.358, 10.76], [-5.402, 5.416, 10.741], [1.782, 1.824, 10.741], [-1.804, 1.792, 10.795], [-7.191, 7.182, 10.499], [-7.185, 10.774, 10.595], [-3.593, 3.59, 10.595], [-3.59, 7.194, 10.597], [0.002, 0.01, 10.597], [-0.007, 3.59, 10.499], [-3.578, 10.684, 13.761], [-7.192, 10.768, 13.308], [-0.008, 7.176, 13.308], [-3.559, 7.221, 13.276], [3.625, 3.629, 13.276], [0.014, 3.5, 13.76], [-5.413, 8.966, 13.295], [-5.416, 12.705, 13.247], [-1.824, 5.521, 13.247], [-1.745, 8.922, 13.211], [1.847, 1.739, 13.211], [1.771, 5.374, 13.294], [-5.626, 12.387, 16.157], [-2.634, 11.758, 15.991], [-4.964, 16.402, 16.179], [-11.121, 17.494, 15.907], [-8.179, 16.866, 16.012], [-10.553, 21.596, 15.871], [-3.936, 13.9, 15.907], [-4.586, 9.682, 16.012], [-6.961, 14.412, 15.871], [-9.219, 19.572, 16.157], [-9.817, 15.35, 15.991], [-12.148, 19.994, 16.179], [-5.379, 14.304, 17.881], [-2.382, 13.703, 17.853], [-8.359, 14.882, 17.864], [-10.764, 19.675, 17.893], [-7.725, 19.081, 17.87], [-13.792, 20.256, 17.828], [-4.133, 11.898, 17.87], [-11.951, 22.066, 17.864], [-7.172, 12.491, 17.893], [-9.566, 17.295, 17.853], [-6.608, 16.664, 17.828], [-12.563, 17.896, 17.881], [-5.666, 12.192, 19.775], [-2.673, 11.594, 19.775], [-5.068, 16.383, 19.775], [-11.054, 17.58, 19.775], [-8.061, 16.982, 19.775], [-10.456, 21.771, 19.775], [-3.87, 13.988, 19.775], [-4.469, 9.798, 19.775], [-6.864, 14.587, 19.775], [-9.258, 19.376, 19.775], [-9.857, 15.186, 19.775], [-12.252, 19.975, 19.775], [-5.367, 14.288, 21.857], [-2.374, 13.689, 21.857], [-8.36, 14.886, 21.857], [-10.755, 19.676, 21.857], [-7.762, 19.077, 21.857], [-13.748, 20.274, 21.857], [-4.17, 11.893, 21.857], [-11.952, 22.07, 21.857], [-7.163, 12.492, 21.857], [-9.558, 17.281, 21.857], [-6.564, 16.682, 21.857], [-12.551, 17.88, 21.857]]}, "structure_relaxed_by_DFT": {"cell_angstrom": [[3.592, 3.592, 0.0], [-10.776, 10.776, 0.0], [0.0, 0.0, 27.357]], "elements": ["Cl", "Cl", "Cl", "Cl", "Cl", "Cl", "Li", "Li", "Li", "Li", "Li", "Li", "Cl", "Cl", "Cl", "Cl", "Cl", "Cl", "Li", "Li", "Li", "Li", "Li", "Li", "Cl", "Cl", "Cl", "Cl", "Cl", "Cl", "Li", "Li", "Li", "Li", "Li", "Li", "Cl", "Cl", "Cl", "Cl", "Cl", "Cl", "Li", "Li", "Li", "Li", "Li", "Li", "Cr", "Cr", "Cr", "Cr", "Cr", "Cr", "Cr", "Cr", "Cr", "Cr", "Cr", "Cr", "Cr", "Cr", "Cr", "Cr", "Cr", "Cr", "Cr", "Cr", "Cr", "Cr", "Cr", "Cr", "Cr", "Cr", "Cr", "Cr", "Cr", "Cr", "Cr", "Cr", "Cr", "Cr", "Cr", "Cr", "Cr", "Cr", "Cr", "Cr", "Cr", "Cr", "Cr", "Cr", "Cr", "Cr", "Cr", "Cr"], "positions_angstrom": [[-5.389, 8.977, 5.5], [-5.389, 12.569, 5.5], [-1.797, 5.385, 5.5], [-1.797, 8.977, 5.5], [-8.981, 12.569, 5.5], [1.795, 5.385, 5.5], [-3.594, 10.773, 5.667], [-7.186, 10.773, 5.667], [-0.002, 7.181, 5.667], [-3.594, 7.181, 5.667], [-7.186, 14.365, 5.667], [-0.002, 3.589, 5.667], [-7.184, 7.184, 8.105], [-7.184, 10.776, 8.105], [-3.592, 3.592, 8.105], [-3.592, 7.184, 8.105], [0.0, 0.0, 8.105], [0.0, 3.592, 8.105], [-5.388, 8.98, 8.105], [-8.98, 8.98, 8.105], [-1.796, 5.388, 8.105], [-5.388, 5.388, 8.105], [1.796, 1.796, 8.105], [-1.796, 1.796, 8.105], [-5.384, 8.976, 10.665], [-8.96, 8.95, 10.643], [-1.776, 5.358, 10.642], [-5.394, 5.415, 10.635], [1.79, 1.823, 10.635], [-1.792, 1.792, 10.665], [-7.183, 7.183, 10.546], [-7.183, 10.769, 10.619], [-3.591, 3.585, 10.619], [-3.58, 7.191, 10.618], [0.012, 0.007, 10.618], [0.001, 3.591, 10.546], [-3.573, 10.738, 13.478], [-7.184, 10.746, 13.115], [0.0, 7.154, 13.115], [-3.568, 7.222, 13.114], [3.616, 3.63, 13.114], [0.019, 3.554, 13.478], [-5.398, 8.981, 13.216], [-5.426, 12.687, 13.212], [-1.834, 5.503, 13.212], [-1.742, 8.926, 13.183], [1.85, 1.742, 13.183], [1.786, 5.389, 13.215], [-5.679, 12.198, 16.007], [-2.682, 11.604, 15.858], [-5.09, 16.371, 16.016], [-11.075, 17.581, 15.759], [-8.082, 16.977, 15.875], [-10.47, 21.748, 15.746], [-3.891, 13.989, 15.759], [-4.49, 9.793, 15.875], [-6.878, 14.564, 15.746], [-9.271, 19.382, 16.007], [-9.866, 15.196, 15.858], [-12.274, 19.963, 16.016], [-5.382, 14.284, 17.962], [-2.392, 13.67, 17.946], [-8.371, 14.903, 17.946], [-10.771, 19.68, 17.975], [-7.764, 19.085, 17.959], [-13.777, 20.272, 17.962], [-4.172, 11.901, 17.959], [-11.963, 22.087, 17.946], [-7.179, 12.496, 17.975], [-9.576, 17.262, 17.946], [-6.594, 16.68, 17.962], [-12.566, 17.876, 17.962], [-5.681, 12.193, 20.038], [-2.688, 11.594, 20.038], [-5.083, 16.383, 20.038], [-11.069, 17.58, 20.038], [-8.076, 16.982, 20.038], [-10.471, 21.771, 20.038], [-3.885, 13.988, 20.038], [-4.484, 9.798, 20.038], [-6.879, 14.587, 20.038], [-9.273, 19.376, 20.038], [-9.872, 15.186, 20.038], [-12.267, 19.975, 20.038], [-5.382, 14.288, 22.12], [-2.389, 13.689, 22.12], [-8.375, 14.886, 22.12], [-10.77, 19.676, 22.12], [-7.777, 19.077, 22.12], [-13.763, 20.274, 22.12], [-4.185, 11.893, 22.121], [-11.967, 22.07, 22.121], [-7.178, 12.492, 22.121], [-9.573, 17.281, 22.121], [-6.579, 16.682, 22.121], [-12.566, 17.88, 22.121]]}, "notes_on_the_results": {"warnings": ["The ceramic's highest atom, from which the height is taken, is one Cl that stands 0.24 Å higher than the top of the bare face. It needn't have risen alone."]}, "run_times": ["search of a film's placings with PET-MAD (96 atoms): 74 s on 16 vCPUs (AMD EPYC).", "r²SCAN+rVV10 relaxation of a slab in our DFT code, 6 runs (48 to 96 atoms): 60 to 442 s each on 16 vCPUs (AMD EPYC).", "r²SCAN+rVV10 levels of a slab in our DFT code (96 atoms): 98 s on 16 vCPUs (AMD EPYC)."]}